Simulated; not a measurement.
{"formula": "Ta3V8Pt", "space_group": "R3m", "property": "electric field gradients and quadrupole couplings", "method": {"name": "r²SCAN", "program": "dft", "known_error": "These runs use's own PAW data, which differ from the ground state's."}, "notes": ["The gradients are for atoms at rest. Vzz is the tensor's principal value of largest size. A coupling is the size of eQVzz/h, for the isotope's tabulated quadrupole moment Q (Stone, IAEA, INDC(NDS)-0833, 2021). A site's number counts its element's sites in the structure's order.", "Spin–orbit coupling is left out, which can move the gradients at and beside Ta and Pt. In our tests it moved some heavy elements' by next to nothing, and Bi's in Bi₂Se₃ by over half.", "We haven't compared a gradient at Pt with measurement, so the known error doesn't cover it."], "structure": {"cell": {"a": 5.009, "c": 24.186}, "sites": [["Ta", "3a", 0, 0, 0], ["Ta", "3a", 0, 0, 0.1239], ["Ta", "3a", 0, 0, 0.4982], ["V", "3a", 0, 0, 0.3116], ["V", "3a", 0, 0, 0.8124], ["V", "9b", 0.1653, 0.8347, 0.3937], ["V", "9b", 0.1666, 0.8334, 0.896], ["Pt", "3a", 0, 0, 0.6228]], "relaxed_in": "r²SCAN", "starting_structure": "a calculated one from the Alexandria database"}, "values": {"sites": {"Ta1": {"Vzz_1e21_V_per_m2": -5.02, "asymmetry": 0.0, "isotope": "181Ta", "quadrupole_coupling_size_MHz": 385, "highest_NQR_line_MHz": 82.5}, "Ta2": {"Vzz_1e21_V_per_m2": 0.7, "asymmetry": 0.0, "isotope": "181Ta", "quadrupole_coupling_size_MHz": 53.4, "highest_NQR_line_MHz": 11.4}, "Ta3": {"Vzz_1e21_V_per_m2": 4.19, "asymmetry": 0.0, "isotope": "181Ta", "quadrupole_coupling_size_MHz": 321, "highest_NQR_line_MHz": 68.8}, "V1": {"Vzz_1e21_V_per_m2": null}, "V2": {"Vzz_1e21_V_per_m2": 1.87, "asymmetry": 0.0, "isotope": "51V", "quadrupole_coupling_size_MHz": 2.36, "highest_NQR_line_MHz": 0.505}, "V3": {"Vzz_1e21_V_per_m2": -2.15, "asymmetry": 0.63, "isotope": "51V", "quadrupole_coupling_size_MHz": 2.71, "highest_NQR_line_MHz": 0.556}, "V4": {"Vzz_1e21_V_per_m2": -1.56, "asymmetry": 0.59, "isotope": "51V", "quadrupole_coupling_size_MHz": 1.96, "highest_NQR_line_MHz": 0.404}, "Pt": {"Vzz_1e21_V_per_m2": 3.02, "asymmetry": 0.0, "Vzz_axis": "along c (towards a neighbouring Ta)"}}}, "ground_state": {"method": "r²SCAN", "program": "dft", "energy_above_hull_meV_per_atom": 86, "magnetic_order": "none"}, "notes_on_the_results": {"notes": ["In 10²¹ V/m², Vzz comes out as −0.25 (asymmetry 0.00) at V1. That isn't given as a value, since it changes much with the k-points.", "By Löwdin's projections in the DFT code, Pt's d orbitals hold 8.80 electrons, and dxy + dx²−y² − (dxz + dyz)/2 − dz² is +0.04, with z along the axis of Vzz. These counts move charge from anions to cations, so they compare only between sites with like neighbours, and to about 0.03 electron. A positive imbalance makes Vzz more positive, but uneven p orbitals, which aren't counted, often outweigh it.", "The gradient at Pt is what is left of large parts that cancel.", "At Ta1, Ta2, Ta3, V2, V3 and V4, a coarser mesh of k-points may change the gradient by up to a quarter, or by 0.04 × 10²¹ V/m² where it is small."]}, "run_times": {"this_property": ["r²SCAN single point with electric field gradients (12 atoms, 1,323 k-points): 2.2 min on 4 vCPUs (Intel Xeon).", "r²SCAN single point with electric field gradients on a coarser k-mesh as a check (12 atoms, 500 k-points): 56 s on 4 vCPUs (Intel Xeon).", "r²SCAN single point (12 atoms, 500 k-points): 80 s on 4 vCPUs (Intel Xeon).", "Together these used 18 vCPU-minutes."]}}